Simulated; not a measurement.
{"formula": "Y10NiSi5", "space_group": "Fmm2", "property": "electric field gradients and quadrupole couplings", "method": {"name": "r²SCAN", "program": "our DFT code", "known_error": "In our tests on 74 crystals, none a known magnet or with a U, 83 quadrupole couplings lay typically 10% from the measured ones, but small ones can be far off, and in four salts with nearly degenerate d orbitals Fe's Mössbauer splittings were mostly 1.6 to 3 times too large."}, "notes": ["The gradients are for atoms at rest. Vzz is the tensor's principal value of largest size. A coupling is the size of eQVzz/h, for the isotope's tabulated quadrupole moment Q (Stone, IAEA, INDC(NDS)-0833, 2021). A site's number counts its element's sites in the structure's order.", "The gradient at Ni is less sure than the known error says. In our repeats of gradients over 0.3 × 10²¹ V/m² that passed our other checks, our DFT code's and VASP's sizes differed by over a quarter at 17 of 48 sites of Ni and 12 of 44 of Ir, against 4% of all others.", "The gradients are those of the magnetic state, whose order, uneven filling of the orbitals or slight distortion can give a site a gradient or an asymmetry that the structure's symmetry forbids. Where it makes a site's atoms differ, the largest is given. An NQR line leaves out the hyperfine field of that order, which would split it."], "caution": "Some of these results are doubtful; see the notes after them.", "values": {"sites": {"Y1": {"Vzz_1e21_V_per_m2": -3.0, "asymmetry": 0.97}, "Y2": {"Vzz_1e21_V_per_m2": 3.31, "asymmetry": 0.69}, "Y3": {"Vzz_1e21_V_per_m2": 11.4, "asymmetry": 0.27}, "Y4": {"Vzz_1e21_V_per_m2": 1.09, "asymmetry": 0.55}, "Ni": {"Vzz_1e21_V_per_m2": 5.24, "asymmetry": 0.14, "Vzz_axis": "along a", "isotope": "61Ni", "quadrupole_coupling_size_MHz": 20.5, "highest_NQR_line_MHz": 10.3}, "Si1": {"Vzz_1e21_V_per_m2": -0.4, "asymmetry": 0.71}, "Si2": {"Vzz_1e21_V_per_m2": 1.58, "asymmetry": 0.96}, "Si3": {"Vzz_1e21_V_per_m2": 3.16, "asymmetry": 0.42}}}, "structure": {"cell": {"a": 10.375, "b": 13.903, "c": 10.689}, "sites": [["Y", "8c", 0, 0.1489, 0], ["Y", "8c", 0, 0.1445, 0.3392], ["Y", "8d", 0.2317, 0, 0.9079], ["Y", "16e", 0.1685, 0.1454, 0.6625], ["Ni", "4a", 0, 0, 0.7726], ["Si", "4a", 0, 0, 0.5423], ["Si", "8b", 0.25, 0.25, 0.4153], ["Si", "8d", 0.1208, 0, 0.1675]], "relaxed_in": "r²SCAN", "starting_structure": "a guess, made by putting other elements into another crystal's structure, and relaxing or resizing it with learned potentials"}, "ground_state": {"method": "r²SCAN", "program": "our DFT code", "energy_above_hull_meV_per_atom": 45, "magnetic_order": "ferromagnetic", "kind_of_order_is_decided_in_this_method": false}, "notes_on_the_results": {"notes": ["By Löwdin's projections, Ni's d orbitals hold 8.82 electrons, and dxy + dx²−y² − (dxz + dyz)/2 − dz² is +0.01, with z along the axis of Vzz. These counts move charge from anions to cations, so they compare only between sites with like neighbours, and to about 0.03 electron. A positive imbalance makes Vzz more positive, but uneven p orbitals, which aren't counted, often outweigh it.", "At Y1, Y2, Y3, Y4, Si1, Si2 and Si3, a coarser mesh of k-points may change the gradient by up to a quarter, or by 0.04 × 10²¹ V/m² where it is small.", "Where the asymmetry is near 1, Vzz's sign and axis say little.", "The remaining notes are on the crystal's structure and ground state.", "The magnetic order is undecided, since the lowest states are too close to rank with confidence. DFT often gives a metal weak moments that the real one lacks, so this one's may not be real."]}, "run_times": {"this_property": ["Our DFT code, r²SCAN single point with electric field gradients, 2 runs (16 atoms, spin-polarised): 2.9 min (245 k-points) and 16 min (576 k-points) on 16 vCPUs.", "Our DFT code, r²SCAN single point (16 atoms, 245 k-points, spin-polarised): 4.9 min on 16 vCPUs (Intel Xeon).", "Together these used 6.4 vCPU-hours."]}}